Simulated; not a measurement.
{"formula": "Rb3EuF7", "space_group": "Cm", "property": "effective masses", "method": {"name": "r²SCAN without spin–orbit coupling or phonons, as the bare bands' conductivity masses, averaged over each edge's carriers at 300 K", "program": "The DFT code and BoltzTraP2 26.3.1"}, "notes": ["A carrier's mass is the harmonic mean over directions.", "The distance to the next band is the least at one k-point, among the states within 0.1 eV of the edge.", "A density-of-states mass is that of one band with both spins which would hold as many carriers.", "Spin–orbit coupling on its heavy atoms can change the masses markedly.", "The moments are held in their order, which a real crystal may have lost at 300 K. Another order, even of nearly the same energy, can halve or double a heavy mass.", "Values are capped at 50 mₑ. A heavier mass is only rough, and the interpolation's noise can make it far too light.", "Coordinates of k are in the reciprocal axes of the conventional cell.", "The remaining notes are on the crystal's structure and ground state.", "r²SCAN puts Eu's filled 4f levels too high, which narrows the gap of a compound of divalent Eu or closes it, and its volume can be 5% too small. It also binds trivalent Eu too weakly, by about 0.6 eV for each Eu atom beyond its usual error, in our test against measurement.", "Beside the open 4f shell of trivalent Ce, Eu or Yb, the gap in r²SCAN usually opens at the 4f levels, and was 4 to 8 times too narrow in our tests on five oxides.", "r²SCAN can choose the wrong magnetic order, or give one to a crystal that really has none."], "caution": "Some of these results are doubtful; see the notes after them.", "structure": {"cell": {"a": 9.049, "b": 8.501, "c": 7.362, "beta": 125.25}, "sites": [["Rb", "2a", 0, 0, 0], ["Rb", "4b", -0.0027, 0.2645, 0.5146], ["Eu", "2a", 0.4564, 0, -0.0174], ["F", "2a", 0.1486, 0, 0.7643], ["F", "2a", 0.3663, 0, 0.2088], ["F", "2a", 0.637, 0, 0.872], ["F", "4b", 0.1201, 0.3175, 0.2262], ["F", "4b", 0.3657, 0.2093, 0.7708]], "relaxed_in": "r²SCAN", "starting_structure": "a guess, made by putting other elements into a known structure and scaling its cell"}, "values": {"electron_mass_mₑ": "over 50", "electron_masses_by_direction_mₑ": {"at 17° from [101]": 38, "along b": 48, "at 2° from [10−1]": "over 50"}, "electron_density_of_states_mass_mₑ": 13, "effective_density_of_conduction_states_at_300_K_per_cm3": 1.2e+21, "conduction_bottom_at": "zone-boundary point k = (0, 1, 0)", "distance_to_the_next_conduction_band_of_its_spin_eV": 0.22, "distance_to_the_conduction_bottom_of_the_other_spin_eV": 3.79, "hole_mass_mₑ": 22, "hole_masses_by_direction_mₑ": {"at 3° from the normal to the ab plane": 11, "along b": 30, "at 3° from a": "over 50"}, "hole_density_of_states_mass_mₑ": 11, "effective_density_of_valence_states_at_300_K_per_cm3": 9.7e+20, "valence_top_at": "Γ", "distance_to_the_next_valence_band_of_its_spin_eV": 0.0, "distance_to_the_valence_top_of_the_other_spin_eV": 0.1}, "ground_state": {"method": "r²SCAN", "program": "dft", "energy_above_hull_meV_per_atom": 19, "magnetic_order": "ferromagnetic", "kind_of_order_is_decided_in_this_method": false}, "notes_on_the_results": {"notes": ["Electrons, whose edge lies at the zone-boundary point k = (0, 1, 0): 37.8 mₑ at 17° from [101], 48.0 along b and 87 at 2° from [10−1], with a harmonic mean of 51. Their density-of-states mass, that of one band with both spins which would hold as many carriers as all their valleys do, is 13.4 mₑ. At the edge's own wavevector, the next band of its spin lies 0.28 eV higher. Among the states within 0.1 eV of the edge, that vertical distance falls to about 0.22 eV. The other spin's edge lies about 3.79 eV higher.", "Holes, whose edge lies at Γ: 10.8 mₑ at 3° from the normal to the ab plane, 29.9 along b and 78 at 3° from a, with a harmonic mean of 21.6. Their density-of-states mass, that of one band with both spins which would hold as many carriers as all their valleys do, is 11.4 mₑ. At the edge's own wavevector, the next band of its spin lies 0.13 eV lower. Among the states within 0.1 eV of the edge, that vertical distance falls to zero. The other spin's edge lies about 0.10 eV lower.", "HSE06 puts the conduction bottom near k = (0, 0.75, 0), so the electrons' masses may differ from these.", "HSE06 puts the valence top at zone-boundary point k = (0, 0, 0.5), so the holes' masses may differ from these.", "The gap of these bands, 0.30 eV, is well under HSE06's, 1.04, so their edges may be other states than the real ones, or have other shapes.", "The remaining notes are on the crystal's structure and ground state.", "The crystal's relaxation moved far from the starting structure.", "Its Eu has a moment of about 6 μB, which marks it as trivalent, or nearly so. The real trivalent ion has no moment in its ground state, since its orbital moment, which is left out here, cancels its spin. r²SCAN also puts its one empty majority-spin 4f level at or just above the Fermi level, which closes any real gap or makes it far too narrow.", "The magnetic order is undecided, since the lowest states are too close to rank with confidence."], "on_the_method": {"known_error": "We have no test on magnets or on bands as narrow as its electrons' and holes', whose masses depend strongly on the functional, and whose real carriers often hop as small polarons."}}, "run_times": {"this_property": ["r²SCAN single point with band energies, 5 runs (11 atoms, 180 k-points, spin-polarised): from 31 s (bands at 1 k-point) to 60 s (bands at 240 k-points) on 16 vCPUs (Intel Xeon), summing to 3.9 min.", "BoltzTraP2, band interpolation and Boltzmann transport (11 atoms, 10 bands, 272 irreducible k-points): 7 s on 4 vCPUs (AMD EPYC).", "Together these used 63 vCPU-minutes."]}}